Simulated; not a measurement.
{"formula": "Mg3CrBr8", "space_group": "C2/m", "property": "magnetic ordering temperature, exchange couplings and magnons", "method": {"name": "r²SCAN+U+rVV10 (U = 1 eV on Cr) fit to collinear orders' energies, with a classical Monte Carlo", "program": "The DFT code and UppASD 6.0.2", "known_error": "On oxides and fluorides with a U it was mostly too low, and came within a quarter of the measured ordering temperature for 7 of 9 in our first test but only 1 of 11 in a second, where it gave 0.1 to 2 times the measured one, and it was far too high for a ferromagnetic iodide."}, "notes": ["These values belong to the calculated collinear order, which may well not be the real one, and another order would have others.", "The couplings are from the energies of collinear orders, with the relaxed crystal held. 10 runs were made, in cells of up to 24 atoms. The k-meshes have 18 points.", "The model leaves out anisotropy, which can hold a collinear order against a small gain.", "The Curie–Weiss temperature is much rougher than an ordering temperature, and can have the wrong sign where couplings compete.", "A coupling's neighbours are the number of such pairs that an atom of its first site has, on average.", "With the same couplings, quantum spins S would have mean-field and Curie–Weiss temperatures (S + 1)/S times as large as these classical ones.", "With a U the couplings and magnons may still be too strong. Classical spins order too low, which can hide that in the temperature.", "The remaining notes are on the crystal's structure and ground state.", "In our tests on five chlorides and bromides, the gap in r²SCAN with a U was up to 1.5 eV too narrow.", "r²SCAN+U+rVV10 can choose the wrong magnetic order, or give one to a crystal that really has none."], "caution": "Some of these results are doubtful; see the notes after them.", "structure": {"cell": {"a": 13.134, "b": 7.727, "c": 7.71, "beta": 125.71}, "sites": [["Mg", "2a", 0, 0, 0], ["Mg", "4e", 0.25, 0.25, 0], ["Cr", "2b", 0, 0.5, 0], ["Br", "4i", 0.2499, 0, 0.2395], ["Br", "4i", 0.2606, 0, 0.7653], ["Br", "8j", 0.0028, 0.2445, 0.7582]], "relaxed_in": "r²SCAN+U+rVV10 (U = 1 eV on Cr)", "starting_structure": "a calculated one from the Alexandria database"}, "values": {"neel_temperature_K": null, "mean_field_temperature_K": null, "curie_weiss_temperature_K": 2.3, "model_keeps_the_order": false, "magnon_bandwidth_meV": null, "mean_spins_with_what_they_induce_μB": {"Cr": 4.0}, "chief_couplings": [{"pair": "Cr–Cr", "distance_Å": 7.62, "neighbours": 4, "spins": "half opposed", "J_meV": 0.3}, {"pair": "Cr–Cr", "distance_Å": 7.64, "neighbours": 4, "spins": "half opposed", "J_meV": 0.15}, {"pair": "Cr–Cr", "distance_Å": 7.71, "neighbours": 2, "spins": "opposed", "J_meV": -0.16}, {"pair": "Cr–Cr", "distance_Å": 7.73, "neighbours": 2, "spins": "opposed", "J_meV": -0.46}]}, "ground_state": {"method": "r²SCAN+U+rVV10", "program": "dft", "energy_above_hull_meV_per_atom": 10, "magnetic_order": "antiferromagnetic", "kind_of_order_is_decided_in_this_method": false}, "notes_on_the_results": {"notes": ["They are fitted to E = −Σ J e·e over pairs of unit vectors, so a positive J favours parallel spins. There are 4 couplings, out to 7.7 Å, which take in those of longer bonds. The fit misses the energies by 0.01 meV per spin, where those energies span 2.2 meV per spin.", "All of one atom's couplings add up to: Cr +1.24 meV. In such a sum each counts as positive where it favours this order. In the model, parallel spins lie 0.33 meV per spin above this order, with the structure held.", "Cooled in UppASD, the model ends in a spiral or canted state, 0.03 meV per spin below this order. That gain is 3.8% of the cooled state's energy. In that state the Cr–Cr pairs at 7.62 Å that are opposed in this order have a mean cosine of +0.16, and the Cr–Cr pairs at 7.62 Å that are parallel in this order have a mean cosine of +0.17.", "In a classical Monte Carlo (UppASD) the cooled state orders at 2.1 K, against 5.0 K in mean field. Since that state isn't the collinear order that was calculated, neither of its temperatures is given as a value.", "The remaining notes are on the crystal's structure and ground state.", "The magnetic order is undecided, since the lowest states are too close to rank with confidence.", "The gap depends on the order: in r²SCAN+U+rVV10 and on the same k-points, another state, with a net moment of 4.0 μB per formula unit, has a gap that is 0.42 eV narrower."]}, "run_times": {"this_property": ["r²SCAN+U+rVV10 single point, 10 runs (24 atoms, 18 k-points, spin-polarised): 11 to 31 s each on 16 vCPUs (Intel Xeon), summing to 3.0 min.", "UppASD, classical Heisenberg Monte Carlo temperature scan with the model's ground state (2 spins and 12 couplings per cell, supercells of some thousands of spins): 67 s on 16 vCPUs (Intel Xeon).", "Together these used 65 vCPU-minutes."]}}